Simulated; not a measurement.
{"step": "CH3CC* → CH2CC* + H*", "face": "Al₃Ti(110)", "about": "Part of a network of reactions for the thermal atomic layer deposition of Al3Ti on itself. The slab was cut from the crystal at rev-vdW-DF2's lattice (a = 3.833, c = 8.610 Å), and is 8.1 Å thick, with its lowest 57% of atoms held and Al outermost. In rev-vdW-DF2 it had the lowest surface energy of 23 endings of 9 low-index faces that aren't polar, each in its smallest cell, at chemical potentials midway between those of the film's equilibria with its two neighbouring solids. In rev-vdW-DF2's tests of this slab with Cl, CO and an adatom, a finer k-mesh than the energies' moved an energy of adsorption by up to 0.03 eV (1.9%), a wider cell (where the site was the same) by 0.007 eV (0.5%), and more held layers by 0.07 eV (4.5%), where the percentages are of those energies' mean size.", "method": "Plane-wave PAW DFT in our DFT code. rev-vdW-DF2 made the structures and vibrations, from starts that learned potentials proposed, and r²SCAN+rVV10, optB88-vdW and RPBE are single points on those structures. optB88-vdW is close kin to rev-vdW-DF2, so their agreement shows little, and RPBE has no dispersion, so it binds large fragments too weakly. A star marks what is adsorbed. Each fragment is alone in its cell on a clean face, where a film that grows is crowded and rough. Energies are electronic, with no zero-point energy unless they say so. The slab is Al66Ti18, with its lowest 48 atoms held, in a cell of 1.40 nm² by 25 Å, with a dipole correction. Its k-mesh is 2×2 shifted for structures and 3×3 shifted for energies, which are extrapolated from a Gaussian smearing of 0.2 eV. Each energy had a search for lower electronic states. rev-vdW-DF2's also tested for a magnet, and the other methods have spin only where it found one. Wavenumbers are with the slab held still, so by the reduced mass the stretch of a bond to one of its atoms is too low, by up to about half where that atom is much the lighter. Reactants and products are each at their lowest found, and apart, from runs that aren't among those timed here. Atoms count as bonded within 1.22 times the sum of their covalent radii plus 0.1 Å, and hollows of different stacking aren't told apart.", "search": "The learned potential PET-MAD began 18 scans and 40 guesses with the bonds half made, and refined the lowest, which it also tried at 24 other places. Another learned potential climbed from 32 copies of the lowest tops. DFT tried 1 of the lowest paths, and a lower one may exist. Moves between sites and conformers are taken to be faster than the step. One calculator jumped between all these structures, which is the likely cause of any warning on its trajectory's energy.", "known_errors": ["Against 15 barriers of small molecules on Ru, Rh, Ir and NiAl, derived from measurements (three are those of functionals that match molecular beams, one of them RPBE), the mean absolute error was 0.41 eV (46% of the mean size) in rev-vdW-DF2, 0.50 (55%) in r²SCAN+rVV10, 0.35 (39%) in optB88-vdW and 0.16 (18%) in RPBE. On average rev-vdW-DF2 put the 7 from the gas 0.56 eV (77%) too low, the 5 splittings on the surface 0.29 eV (31%) too low and the 3 recombinations 0.28 eV (22%) too high. In rev-vdW-DF2, 29 differences between them of over 0.2 eV (0.87 on average) were 58% off, and 86% had the right sign. So rev-vdW-DF2 missed our pass mark (0.2 eV and 25%, with differences under 50% off and 85% right in sign). RPBE met it. Trends between faces are barely tested. No measured case had a halogen, a precursor or a large ligand, or was on Mo or a silicide.", "A random 162 steps were searched again on PET-MAD alone, about three times as hard and from another seed. In rev-vdW-DF2 its top was over 0.1 eV lower (about 14% of a typical barrier) in 24, and that much higher in 11. Only 10 of the lower ones were converged saddles that lead to the products, and those were at most 0.5 eV lower.", "As a test of the program alone, VASP made r²SCAN+rVV10 single points on the same structures for 1099 steps of smaller fragments without spin. Its barriers differed from our DFT code's by a mean 0.004 eV (0.6% of their mean size), and by at most 0.03."], "outcome": "The top is a saddle that was converged on DFT's forces, with a negative curvature along its mode. DFT relaxations from its two sides gave the structures before and after it. Those could stop at 0.05 eV/Å, so either may be a shelf and no true minimum.", "top_above_the_reactants_eV": {"rev-vdW-DF2": 1.29, "r²SCAN+rVV10": 1.32, "optB88-vdW": 1.3, "RPBE": 1.28, "range": "0.04 eV, 3% of their mean size (0.03 eV without RPBE)"}, "reaction_energy_eV": {"rev-vdW-DF2": 0.32, "r²SCAN+rVV10": 0.32, "optB88-vdW": 0.32, "RPBE": 0.38, "range": "0.06 eV, 18% of their mean size (0.00 eV without RPBE)", "signs": "agree"}, "rates": {"about": "By transition-state theory, at kT/h over the highest in free energy of the top and the two sides, with no tunnelling, diffusion or count of equivalent paths. Where two fragments meet, a constant is per site, and is to be multiplied by both coverages. The adsorbate's atoms vibrate harmonically on a rigid slab, with imaginary modes and those under 50 cm⁻¹ raised to that, which understates the entropy of what is loosely bound.", "°C": [200, 300, 400], "forward": {"rev-vdW-DF2_zero_point_change_to_the_top_eV": -0.17, "rev-vdW-DF2_prefactor_over_the_top_at_300_°C_per_s": "3.4e+12", "log10_rate_constant_per_s": {"rev-vdW-DF2": [0.6, 2.7, 4.2], "r²SCAN+rVV10": [0.2, 2.4, 4.0], "optB88-vdW": [0.4, 2.6, 4.1], "RPBE": [0.7, 2.8, 4.3], "range": [0.5, 0.4, 0.3], "range_without_RPBE": [0.4, 0.3, 0.2]}}, "backward": {"rev-vdW-DF2_zero_point_change_to_the_top_eV": -0.03, "rev-vdW-DF2_prefactor_over_the_top_at_300_°C_per_s": "7.8e+12", "log10_rate_constant_per_s": {"rev-vdW-DF2": [2.9, 4.7, 6.0], "r²SCAN+rVV10": [2.6, 4.4, 5.7], "optB88-vdW": [2.7, 4.5, 5.8], "RPBE": [3.6, 5.3, 6.5], "range": [1.0, 0.9, 0.8], "range_without_RPBE": [0.3, 0.3, 0.3]}}}, "in_rev-vdW-DF2": {"apart": {"CH3CC*": "C to 3 Al and 1 Ti; C to 2 Al and 1 Ti", "CH2CC*": "C to 2 Al and 1 Ti (×2); C to 1 Al", "H*": "H to 2 Al and 1 Ti"}, "along_the_path": {"before": {"eV_against_the_top_on_the_structures_mesh": -1.07, "parting_C3–H6_Å": 1.1, "bonded": "C to 2 Al and 1 Ti (×2)"}, "top": {"eV_against_the_top_on_the_structures_mesh": 0.0, "parting_C3–H6_Å": 1.7, "bonded": "C to 2 Al and 1 Ti (×2); C to 1 Al; H to 1 Al"}, "after": {"eV_against_the_top_on_the_structures_mesh": -0.69, "parting_C3–H6_Å": 3.48, "bonded": "C to 2 Al and 1 Ti (×2); C to 1 Al; H to 2 Al"}}, "at_the_top": {"bonds_to_the_slab_Å": {"C1–Al(s)": [2.0, 2.01], "C1–Ti(s)": [2.11], "C2–Al(s)": [2.17, 2.36], "C2–Ti(s)": [2.34], "C3–Al(s)": [2.28], "H6–Al(s)": [1.76]}, "own_bonds_Å": {"C1–C2": 1.44, "C2–C3": 1.45, "C3–H4": 1.1, "C3–H5": 1.1}, "bader_charge_e": -3.13, "bader_charges_e": {"C1": -1.63, "C2": -0.85, "C3": -0.22, "H4": 0.05, "H5": 0.03, "H6": -0.52}, "work_function_eV": {"clean": 4.3, "with_it": 4.13}, "d_band_centre_of_the_bonded_atoms_when_clean_eV": 1.23, "largest_move_of_a_slab_atom_Å": 0.18, "wavenumbers_cm-1": "1096i 171 232 307 312 336 448 470 553 834 941 973 1050 1227 1339 1401 2972 3048", "structure_Å": "C1 0.00 0.00 0.65; C2 -0.02 -1.40 0.98; C3 0.86 -2.01 1.95; H4 1.34 -1.34 2.68; H5 0.60 -2.99 2.37; H6 2.39 -2.44 1.36; Ti(s) 0.02 -0.82 -1.29; Al(s) 1.43 1.31 0.15; Al(s) -1.41 1.31 0.11; Al(s) -1.38 -2.83 0.09; Al(s) 1.45 -2.93 -0.05"}}, "run_times": ["a search for a fragment's poses with the learned potential PET-MAD (90 atoms): 830 s on 16 vCPUs (Intel Xeon).", "a search for a step's saddles with the learned potential PET-MAD (90 atoms): 1,411 s on 16 vCPUs (AMD EPYC).", "rev-vdW-DF2 search for a saddle and its ends in our DFT code, with the learned potential PET-MAD choosing the steps (90 atoms): 1,078 s on 16 vCPUs (Intel Xeon).", "rev-vdW-DF2 relaxation of a slab in our DFT code (84 atoms): 22 s on 16 vCPUs (AMD EPYC).", "rev-vdW-DF2 single point on a slab in our DFT code, with a search for lower electronic states, 3 runs (84 to 90 atoms): 16 to 272 s each on 16 vCPUs (AMD EPYC, Intel Xeon).", "r²SCAN+rVV10 single point on a slab in our DFT code, with a search for lower electronic states, 2 runs (84 to 90 atoms): 87 to 175 s each on 16 vCPUs (AMD EPYC, Intel Xeon).", "optB88-vdW single point on a slab in our DFT code, with a search for lower electronic states, 2 runs (84 to 90 atoms): 23 to 32 s each on 16 vCPUs (AMD EPYC).", "RPBE single point on a slab in our DFT code, with a search for lower electronic states, 2 runs (84 to 90 atoms): 21 to 47 s each on 16 vCPUs (AMD EPYC, Intel Xeon).", "searches for saddles and their ends with a learned potential, and not DFT (90 atoms): 22 s on one shared H100.", "rev-vdW-DF2 force constants of an adsorbate by finite differences in our DFT code (90 atoms): 342 s on 16 vCPUs (AMD EPYC)."]}